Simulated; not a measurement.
{"formula": "Lu5Si3", "space_group": "P6_3/mcm", "property": "relaxed structure and ground state", "method": {"name": "vdW-DF3-opt2", "program": "VASP 6.6.1", "in_general": "The crystal is relaxed with density functional theory in VASP, a plane-wave PAW code, using vdW-DF3-opt2, a nonlocal van der Waals functional, with spin. DFT starts from a learned potential's guess (PET-MAD or PET-OMat) where that lies near the starting structure, and from the starting structure too where the guess goes far. A few collinear magnetic orders are tried wherever a moment survives, and the relaxation keeps the starting symmetry unless such an order lowers it. All this is at 0 K, for perfectly ordered crystals, without zero-point energy, spin–orbit coupling or a Hubbard U. VASP gives the energies, forces and stresses, and our own optimiser moves the atoms and the cell, with the stress corrected for the finite cutoff."}, "values": {"volume_Å3_per_atom": 21.95, "density_g_per_cm3": 9.07, "formation_energy_eV_per_atom": -0.706, "band_gap_eV": 0.0, "magnetic_order": "none"}, "structure": {"cell": {"a": 8.163, "c": 6.086}, "sites": [["Lu", "4d", "1/3", "2/3", 0], ["Lu", "6g", 0.2412, 0, 0.25], ["Si", "6g", 0.605, 0, 0.25]], "relaxed_in": "vdW-DF3-opt2", "starting_structure": "a measured one from the Crystallography Open Database", "before_relaxation": {"space_group": "P6_3/mcm", "cell": {"a": 8.2, "c": 6.142}, "sites": [["Lu", "4d", "1/3", "2/3", 0], ["Lu", "6g", 0.2412, 0, 0.25], ["Si", "6g", 0.6045, 0, 0.25]]}}, "measured": ["Measured at an unlisted temperature: a = 8.200 Å and c = 6.142 Å (Zeitschrift für Naturforschung B 59, 969, 2004; COD 7222809). The relaxed volume is 1.8% smaller. In the measured cell, the relaxed fractional coordinates put every atom within 0.01 Å of its measured place."], "notes_on_the_results": {"notes": ["Relaxed Lu₅Si₃: space group P6_3/mcm, 16 atoms in the primitive cell, 21.95 Å³ per atom, 9.07 g/cm³", "Neighbours: Lu1 has 6 Si at 2.93 Å and 8 Lu (2 at 3.04 and 6 at 3.51 Å). Lu2 has 5 Si (2 at 2.82, 1 at 2.97 and 2 at 3.29 Å) and 10 Lu (2 at 3.41, 4 at 3.51 and 4 at 3.62 Å). Si has 9 Lu at 2.82 to 3.29 Å. The shortest Si–Si distance is 3.49 Å.", "Formation energy: −0.706 eV per atom, from hcp Lu (space group P6_3/mmc) and Si (space group Fd-3m).", "Magnetism: no moments. No lower state came from starting with parallel spins.", "Band gap (vdW-DF3-opt2): none, so it is a metal. The density of states at the Fermi level, averaged over about 0.1 eV, is 0.51 per eV per atom."]}, "run_times": {"this_calculation": ["The learned potential PET-MAD, first guess at the structure, which DFT may not use (16 atoms): 11 s on 4 vCPUs (AMD EPYC).", "VASP, vdW-DF3-opt2 single point, 4 runs (16 atoms): from 79 s (3×3×3 k-mesh, spin-polarised, light settings) to 2.3 min (96 k-points, spin-polarised, light settings) on 32 vCPUs, summing to 7.2 min.", "The learned potential PET-OMat, finite-difference Hessian to precondition DFT's relaxation (16 atoms): 12 s on 4 vCPUs (AMD EPYC).", "VASP, vdW-DF3-opt2 relaxation (16 atoms, 80 k-points, 4 steps): 4.8 min on 32 vCPUs (AMD EPYC).", "VASP, vdW-DF3-opt2 single point with band energies (16 atoms, 175 k-points, bands at 64 k-points): 4.7 min on 32 vCPUs (AMD EPYC).", "Together these used 8.9 vCPU-hours."]}}